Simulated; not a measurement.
{"formula": "Ba3GeO5", "space_group": "P4/ncc", "property": "surface energy and band edges", "of": {"face": "(0 0 1)", "termination": "half a plane of Ba, with O at 0.29 Å beneath it as cut"}, "method": {"name": "r²SCAN on a slab, with HSE06 for the band edges that are marked so", "program": "dft", "known_error": "In our tests on ten faces, ionisation energies were on average 0.4 eV off in HSE06 and 0.8 in r²SCAN, and up to 1.1 and 1.7 too low (MgO), and seven faces' affinities 0.3 and 0.4 eV off on average, and up to 0.9 and 1.2; the surface energy is untested."}, "notes": ["The cut leaves half of one plane on each side, and a face that ends in a whole plane can have very different values.", "The cut breaks 33.4 Ba–O (2.65 to 3.22 Å) bonds per nm², for the two new faces together.", "The slab is bare and stoichiometric. A learned potential (PET-OMat) chose its cut and starting positions, from which r²SCAN relaxed it, with its middle held. A reconstruction may have been missed.", "The remaining notes are on the crystal's structure and ground state.", "The gap in r²SCAN is typically 20 to 30% too narrow, by our tests."], "values": {"surface_energy_J_per_m2": 1.05, "ionisation_energy_eV": 1.89, "electron_affinity_eV": -1.89, "ionisation_energy_hse06_eV": 2.53, "electron_affinity_hse06_eV": -2.15, "tensile_surface_stress_averaged_over_directions_N_per_m": 0.1, "outer_atoms_move_out_from_slab_middle_A": {"Ba": -0.3}}, "structure": {"origin_choice": 2, "cell": {"a": 7.339, "c": 11.675}, "sites": [["Ba", "4c", 0.25, 0.25, -0.0009], ["Ba", "8f", 0.066, 0.934, 0.25], ["Ge", "4b", 0.75, 0.25, 0], ["O", "4c", 0.25, 0.25, 0.2752], ["O", "16g", 0.0985, 0.6356, 0.4074]], "relaxed_in": "r²SCAN", "starting_structure": "a calculated one from the Materials Project", "slab": {"atoms": 72, "thickness_A": 23.4, "surface_cell": {"a": 7.34, "b": 7.34, "gamma": 90.0}}}, "ground_state": {"method": "r²SCAN", "program": "dft", "energy_above_hull_meV_per_atom": 0, "magnetic_order": "none"}, "notes_on_the_results": {"notes": ["The slab's lowest empty level lies 2.3 eV below the crystal's conduction band. It isn't counted as a state of the face, since it is bound by under 0.7 eV, if at all, and so probably spreads into the vacuum."]}, "run_times": {"this_property": ["The learned potential PET-OMat, first guess at the structure, which DFT may not use (36 atoms): 7 s on 4 vCPUs (AMD EPYC).", "The learned potential PET-OMat, screening and relaxations of candidate slabs, 4 runs: from 1.7 min (at most 128 atoms, 1 face) to 11 min (at most 128 atoms, 9 faces) on 16 vCPUs (AMD EPYC), summing to 22 min.", "r²SCAN relaxation in a fixed cell, 8 runs (cell with vacuum): from 23 s (72 atoms, 9 k-points, 5 steps) to 2.8 min (108 atoms, 6 k-points, 7 steps) on 16 vCPUs, summing to 9.1 min.", "r²SCAN single point, 10 runs (cell with vacuum): from 22 s to 1.7 min (both of those: 108 atoms, 6 k-points) on 16 vCPUs, summing to 7.8 min.", "r²SCAN single point, 5 runs (36 atoms): from 26 s (3×3×3 k-mesh) to 61 s (9 k-points, cell with vacuum) on 4 vCPUs (Intel Xeon), summing to 3.4 min.", "r²SCAN single point with band energies, 4 runs (cell with vacuum): from 31 s (72 atoms, 9 k-points, bands at 16 k-points) to 6.8 min (108 atoms, 6 k-points, bands at 17 k-points) on 16 vCPUs, summing to 9.3 min.", "r²SCAN single point with band energies, 2 runs (36 atoms, bands at 1 k-point): 19 s (8 k-points) and 25 s (18 k-points) on 4 vCPUs (Intel Xeon).", "HSE06 single point, 5 runs: from 39 s (36 atoms, 8 k-points) to 3.4 min (72 atoms, 4 k-points, cell with vacuum) on 16 vCPUs, summing to 9.4 min.", "Together these used 16 vCPU-hours.", "These runs were for 4 cuts of its faces together."]}}